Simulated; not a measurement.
{"formula": "Ba2Bi2O2Te3", "space_group": "C2/m", "property": "Raman spectrum", "method": {"name": "harmonic modes at Γ, from force constants by displacements in r²SCAN+rVV10, and Born charges and Raman tensors by perturbation theory in r²SCAN, with Placzek's formula for a powder's areas at 532 nm and 300 K, off resonance", "program": "The DFT code, with our own scripts for the modes, their symmetries and their areas", "known_error": "In our tests on 40 insulators, half of 110 measured Raman lines were met within 1.4%, and nine in ten within 7%; the line of largest area was the one that is measured strongest in 8 of 10 crystals (whose spectra we took from memory), and no efficiency was set against a measured one."}, "notes": ["Strongest means of largest area. Widths aren't calculated, and a narrow line may stand taller.", "Only a few kinds of bond are examined in naming a mode's motion, so it may also stretch others.", "The vibrations are calculated without spin–orbit coupling, which can shift them with such heavy atoms.", "The remaining notes are on the crystal's structure and ground state.", "Without spin–orbit coupling, the gap in r²SCAN+rVV10 of a compound of Pb, Bi or Po can be far wider than the real one, as it is in PbTe and Bi₂Te₃.", "With spin–orbit coupling a gap in r²SCAN+rVV10 is usually too narrow, so it needn't be nearer the real one than the gap without."], "caution": "Some of these results are doubtful; see the notes after them.", "values": {"lines_allowed_by_symmetry": 12, "strongest_line_cm-1": 58, "strongest_line_percent_of_area": 22, "strongest_line_efficiency_1e-9_per_cm_per_sr": 9500, "total_efficiency_1e-9_per_cm_per_sr": 43000, "lines": [{"frequency_cm-1": 53, "symmetry": "Bg", "area_percent_of_strongest": 55, "kinetic_energy_and_motion": "Bi 67%, Te 22%; shifts BiO groups"}, {"frequency_cm-1": 58, "symmetry": "Ag", "area_percent_of_strongest": 100, "kinetic_energy_and_motion": "Te 67%, Bi 19%"}, {"frequency_cm-1": 65, "symmetry": "Ag", "area_percent_of_strongest": 26, "kinetic_energy_and_motion": "Te 48%, Bi 41%; stretches Bi–Te"}, {"frequency_cm-1": 75, "symmetry": "Ag", "area_percent_of_strongest": 17, "kinetic_energy_and_motion": "Bi 70%, Te 16%; shifts BiO groups"}, {"frequency_cm-1": 81, "symmetry": "Bg", "area_percent_of_strongest": 1, "kinetic_energy_and_motion": "Ba 83%"}, {"frequency_cm-1": 94, "symmetry": "Bg", "area_percent_of_strongest": 54, "kinetic_energy_and_motion": "Te 65%, Bi 30%; stretches Bi–Te"}, {"frequency_cm-1": 99, "symmetry": "Ag", "area_percent_of_strongest": 56, "kinetic_energy_and_motion": "Ba 68%, Te 28%"}, {"frequency_cm-1": 125, "symmetry": "Ag", "area_percent_of_strongest": 8, "kinetic_energy_and_motion": "Ba 77%, Bi 18%"}, {"frequency_cm-1": 133, "symmetry": "Ag", "area_percent_of_strongest": 78, "kinetic_energy_and_motion": "Bi 42%, Te 37%, Ba 21%; stretches Bi–Te"}, {"frequency_cm-1": 271, "symmetry": "Ag", "area_percent_of_strongest": 6, "kinetic_energy_and_motion": "O 98%; turns BiO groups"}, {"frequency_cm-1": 275, "symmetry": "Bg", "area_percent_of_strongest": 6, "kinetic_energy_and_motion": "O 98%; turns BiO groups"}, {"frequency_cm-1": 509, "symmetry": "Ag", "area_percent_of_strongest": 42, "kinetic_energy_and_motion": "O 95%; stretches Bi–O"}], "optical_modes_by_where_symmetry_allows_them": {"Raman": "8Ag + 4Bg", "infrared": "4Au + 8Bu"}, "mean_electronic_permittivity": 10.43}, "structure": {"cell": {"a": 14.518, "b": 4.378, "c": 9.961, "beta": 121.57}, "sites": [["Ba", "4i", 0.1124, 0, 0.4072], ["Bi", "4i", 0.3136, 0, 0.8603], ["O", "4i", 0.3126, 0, 0.648], ["Te", "2a", 0, 0, 0], ["Te", "4i", 0.3637, 0, 0.2655]], "relaxed_in": "r²SCAN+rVV10", "starting_structure": "a calculated one, made by putting other elements into a structure from the Materials Project or the Crystallography Open Database and relaxing it with the learned potential PET-OMat"}, "ground_state": {"method": "r²SCAN+rVV10", "program": "dft", "energy_above_hull_meV_per_atom": 0, "magnetic_order": "none"}, "notes_on_the_results": {"notes": ["The line at 133 cm⁻¹ is 78% as strong as the strongest, so the calculation's error could make them change places.", "In the vibration at 58 cm⁻¹, with the largest move of an atom taken as 0.1 Å, the first-order changes of length include −0.01 to +0.09 Å for Bi–Te (3.10 to 3.71 Å long, and changing most at 3.71) and −0.04 to −0.01 Å for Ba–Te (3.49 to 3.81 Å long, and changing most at 3.79).", "For the three strongest lines, the sites with at least 15% of the kinetic energy are: Te2 (67%) and Bi (19%) in the Ag line at 58 cm⁻¹; Bi (42%), Te2 (37%) and Ba (21%) in the Ag line at 133 cm⁻¹; Ba (68%) and Te2 (28%) in the Ag line at 99 cm⁻¹. An element's sites are numbered in the structure's order.", "With a least direct gap of only 1.54 eV in r²SCAN+rVV10, the Raman strengths are rough, and in our test a gap of 1.2 eV gave ZnO the wrong strongest line. They grow fast as a gap narrows, so any error in the gap shows in them, and a laser of 2.33 eV that is near the real gap, or above it, gives other strengths, by resonance.", "A separate calculation of its harmonic spectrum, by frozen waves, found no imaginary mode at its own wavevectors."]}, "run_times": {"this_property": ["r²SCAN+rVV10 finite-difference Γ-point phonons with their ground state (9 atoms, 60 k-points): 74 s on 16 vCPUs (AMD EPYC).", "r²SCAN DFPT permittivity and Born charges with their ground state (9 atoms, 60 k-points, 270-point k-mesh for the density and further k-points of its own for the field's response): 73 s on 16 vCPUs (AMD EPYC).", "r²SCAN DFPT Raman tensors and χ⁽²⁾ with their ground state (9 atoms, 108 k-points, 605-point k-mesh for the density and further k-points of its own for the field's response): 13 min on 16 vCPUs (Intel Xeon).", "Together these used 4.2 vCPU-hours."]}}